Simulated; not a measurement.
{"formula": "Co4Ni3", "space_group": "Immm", "property": "plasma frequency and Fermi velocity", "method": {"name": "r²SCAN", "program": "The DFT code and BoltzTraP2 26.3.1", "known_error": "In our tests on 28 metals, its plasma frequencies missed the measured ones by 13% in the median and were mostly too high, most of all in the magnets Fe and FeSn, at 1.7 and 2.6 times the measured."}, "notes": ["BoltzTraP2 interpolated the bands from 523 irreducible k-points. The sums over the Fermi surface are at 300 K, without spin–orbit coupling. The plasma frequency is Drude's, unscreened. All electrons are taken to have one mean free path λ, which isn't calculated. Correlations that make electrons heavier are left out.", "These are the figures of the magnetic order that is given, and can change much with that order.", "The remaining notes are on the crystal's structure and ground state.", "r²SCAN puts the magnetic metals Cr, Fe and Co too low in energy beside many of their compounds, so one that has been made can seem unstable, most of all where that element is among its competing phases.", "r²SCAN can give a metal moments that are too large, or that the real one lacks, and can choose the wrong order."], "values": {"plasma_frequency_eV": 6.78, "rms_fermi_velocity_1e5_m_per_s": 5.12, "resistivity_times_mean_free_path_1e-16_ohm_m2": 7.37, "lowest_plasma_frequency_eV": 6.24, "highest_plasma_frequency_eV": 7.53, "resistivity_times_mean_free_path_along_best_axis_1e-16_ohm_m2": 5.54, "resistivity_times_mean_free_path_along_worst_axis_1e-16_ohm_m2": 10.4, "spin_polarisation_of_current_percent": 59}, "structure": {"cell": {"a": 2.423, "b": 3.598, "c": 17.09}, "sites": [["Co", "4i", 0, 0, 0.286], ["Co", "4i", 0, 0, 0.4284], ["Ni", "2a", 0, 0, 0], ["Ni", "4i", 0, 0, 0.1423]], "relaxed_in": "r²SCAN", "starting_structure": "a calculated one from the Alexandria database"}, "ground_state": {"method": "r²SCAN", "program": "dft", "energy_above_hull_meV_per_atom": 23, "magnetic_order": "ferromagnetic"}, "notes_on_the_results": {"notes": ["The plasma frequency is 7.53 eV along a, 6.51 along b and 6.24 along c, with a root mean square of 6.78.", "The resistivity times λ is 5.54 × 10⁻¹⁶ Ω m² along a, 7.64 along b and 10.4 along c, with a harmonic mean of 7.37.", "The mean plasma frequency is 6.05 eV for the majority spin and 3.07 eV for the minority spin, which add in squares. In these sums the two spins have 0.13 and 0.58 states per eV and atom, with root-mean-square velocities of 10.6 and 2.57 × 10⁵ m/s. With one relaxation time, the current's spin polarisation is 59%, in favour of the majority spin."]}, "run_times": {"this_property": ["r²SCAN single point with band energies, 4 runs (7 atoms, 1,280 k-points, spin-polarised): from 20 s (bands at 261 k-points) to 27 s (bands at 320 k-points) on 16 vCPUs (AMD EPYC), summing to 93 s.", "BoltzTraP2, band interpolation and Boltzmann transport, 2 runs (7 atoms, 22 bands): 37 s (523 irreducible k-points) and 42 s (229 irreducible k-points) on 4 vCPUs (Intel Xeon).", "Together these used 30 vCPU-minutes."]}}